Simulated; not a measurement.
{"formula": "LaCoHf2N4", "space_group": "Cmcm", "property": "Bader charges", "method": {"name": "r²SCAN, with Bader's analysis of the density", "program": "our DFT code", "known_error": "In our tests on over 100 crystals, our DFT code's and VASP's mean charges of an element differed by 0.01 e in the median, and by about 0.3 e at most, in perchlorates, where our DFT code's match a calculation with all the electrons."}, "notes": ["Sites are numbered by element in the order of the structure's list, and are given only where an element's atoms differ by 0.05 e or more.", "A Bader charge is not an oxidation state: in a salt it's usually smaller, and in an alloy it also counts how the atoms share the space.", "Our own script averages the atoms' charges, and gives any maximum of the density on a bond between two like atoms of a non-metal or metalloid to those atoms.", "Electrons between the atoms, as in an electride, count as an atom's unless the density has a maximum there.", "The values leave out spin–orbit coupling.", "The remaining notes are on the crystal's structure and ground state.", "r²SCAN can give a metal moments that are too large, or that the real one lacks, and can choose the wrong order.", "r²SCAN puts the magnetic metals Cr, Fe and Co too low in energy beside many of their compounds, so this crystal's energy above the hull may be too high."], "caution": "The crystal's structure or ground state is in some doubt; see the notes after the results.", "values": {"mean_charges_e": {"La": 1.79, "Co": 0.68, "Hf": 2.3, "N": -1.77}, "charges_of_unlike_sites_e": {"N1": -1.86, "N2": -1.67, "N3": -1.77}, "mean_basin_volumes_Å3": {"La": 17.9, "Co": 9.5, "Hf": 10.8, "N": 12.9}}, "structure": {"cell": {"a": 3.283, "b": 11.008, "c": 11.142}, "sites": [["La", "4c", 0, 0.1025, 0.25], ["Co", "4c", 0, 0.8395, 0.25], ["Hf", "8f", 0, 0.3658, 0.0535], ["N", "4a", 0, 0, 0], ["N", "4c", 0, 0.4361, 0.25], ["N", "8f", 0, 0.2631, 0.6079]], "relaxed_in": "r²SCAN", "starting_structure": "a calculated one from the Alexandria database"}, "ground_state": {"method": "r²SCAN", "program": "our DFT code", "energy_above_hull_meV_per_atom": 41, "magnetic_order": "ferromagnetic", "kind_of_order_is_decided_in_this_method": false}, "notes_on_the_results": {"notes": ["The remaining notes are on the crystal's structure and ground state.", "The magnetic order is undecided, since the lowest states are too close to rank with confidence."]}, "run_times": {"this_property": ["Our DFT code, r²SCAN single point with Bader charges (16 atoms, 768 k-points, spin-polarised): 1.8 min on 16 vCPUs (AMD EPYC)."]}}